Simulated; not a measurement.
{"formula": "Ba3Cu2O5", "space_group": "Immm", "property": "altermagnetism and spin splitting", "method": {"name": "r²SCAN", "program": "dft", "known_error": "Its classing of a given order agreed with a second analysis for all 137 antiferromagnets in our tests, so it is as sure as the calculated order and structure."}, "notes": ["The remaining notes are on the crystal's structure and ground state.", "r²SCAN can choose the wrong magnetic order, or give one to a crystal that really has none."], "caution": "The crystal's structure or ground state is in some doubt; see the notes after the results.", "structure": {"cell": {"a": 3.806, "b": 4.063, "c": 21.003}, "sites": [["Ba", "2a", 0, 0, 0], ["Ba", "4i", 0, 0, 0.1845], ["Cu", "4i", 0, 0, 0.4065], ["O", "2c", 0.5, 0.5, 0], ["O", "4i", 0, 0, 0.3147], ["O", "4j", 0.5, 0, 0.095]], "relaxed_in": "r²SCAN", "starting_structure": "a calculated one, made by putting other elements into a structure from the Materials Project or the Crystallography Open Database and relaxing it with the learned potential PET-OMat"}, "values": {"is_altermagnet": false, "largest_spin_moment_within_a_sphere_μB": 0.44}, "ground_state": {"method": "r²SCAN", "program": "dft", "energy_above_hull_meV_per_atom": 26, "magnetic_order": "antiferromagnetic"}, "notes_on_the_results": {"notes": ["In the calculated order, spins are opposed in all of the Cu–Cu pairs at 3.81 Å and in all at 3.93 Å. The real crystal's pattern can be another.", "It isn't an altermagnet, since a translation takes one spin's atoms to the other's, which makes the two spins' bands the same at every k-point. None of the orders that were searched is one.", "The remaining notes are on the crystal's structure and ground state.", "Without a U, the gap in r²SCAN of a compound with moments on an open d shell can be several times too narrow."]}}